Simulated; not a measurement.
{"reaction": "AgCl(PMe3) → AgCl + PMe3", "what": "Loss of PMe3 from chloro(trimethylphosphine)silver as a neutral molecule, in the gas", "ligands": {"PMe3": "trimethylphosphine"}, "about": "Each species is calculated as one uncharged molecule in vacuum, in its lowest form found, whatever its form in a real solid, liquid or vapour. Molecules are chosen to fill series, and some have never been made.", "series": ["Loss of PMe3 from MCl(PMe3) as a neutral molecule, in the gas", "Loss of L from AgClL as a neutral molecule, in the gas"], "method": {"program": "Our DFT code, in Gaussian basis sets, with all electrons and scalar relativity (X2C).", "structures": "Shapes, conformers and spins were searched with the learned potential OrbMol-v2. The lowest few of each spin were then relaxed in PBE0-D3(BJ), which also gave the harmonic vibrations. That used x2c-TZVPPall on C and H, and the energies' basis on other atoms.", "energies": "Single points on those structures, each with a search for lower electronic states, in x2c-TZVPPall (quadruple zeta from K on) with added diffuse functions, and with no counterpoise correction. Open shells are unrestricted, and so is a singlet where that lowers it. Each species has the spin that is lowest in ωB97M-V, which is the main method. ωB97M(2) is a double hybrid. Its second-order term can fail badly for a partly filled d shell, above all in the first row.", "CCSD(T)": "On restricted Hartree–Fock orbitals, in x2c-TZVPPall, plus MP2's change on going to x2c-QZVPPall with added diffuse functions. Hf to Hg instead have cc-pwCVTZ-PP and cc-pwCVQZ-PP, with core potentials. The valence is correlated, with any shells just under it, and the rest is frozen. It isn't extrapolated to a complete basis.", "ωB97M-V in PySCF": "A repeat in a second code, PySCF, on the same structures, in def2-TZVPPD, which has core potentials beyond Kr and otherwise no relativity.", "thermal_terms": "An ideal gas at 1 bar, of rigid rotors with PBE0-D3(BJ)'s unscaled harmonic vibrations. The entropy of modes under about 100 cm⁻¹ is damped by Grimme's formula. Only one conformer counts, so entropies and free energies of floppy molecules are rough. All the methods share these terms, and the spin–orbit shift.", "charges_and_bond_orders": "Intrinsic charges and spin populations come from our DFT code's own form of intrinsic atomic orbitals, and bond orders are Wiberg–Mayer indices in similar orbitals.", "spin_orbit_coupling": "Its shift is that of self-consistent two-component PBE0, in a triple-zeta basis with spin–orbit core potentials on heavy atoms. A light degenerate radical has its first-order lowering instead, and a free F, Cl or Br atom has its hydride's shift plus that lowering (an atom's from our DFT code's built-in PBE atom)."}, "check_against_measurements": "This reaction counts as unchecked, as the check had too few cases like it. On 25 measured binding enthalpies of neutral ligands (mostly CO on transition metals, and amines and ethers on group 13), ωB97M-V is off by a mean of 13 kJ/mol (12%), and misses the marks that were set beforehand.", "check_of_the_search": "Of 139 random reactions that were searched again, with 2.5 times the effort and other random starts, 0 of 263 species and 2 of 32 saddles came out over 4 kJ/mol lower. The largest fall in a barrier was 41 kJ/mol (13%). The reaction enthalpies moved by a mean of 0.1 kJ/mol (0.04%). That leaves out 1 whose repeat hadn't ended.", "products_less_reactants": {"enthalpy_at_298_K_kJ_per_mol": {"ωB97M-V": 168.8, "PBE0-D3(BJ)": 185.2, "r²SCAN-D4": 198.0, "ωB97M(2)": 184.2, "CCSD(T)": 183.9, "ωB97M-V in PySCF": 173.0}, "agreement": "The 6 values agree on its sign. They span 29 kJ/mol, or 17% of ωB97M-V's.", "its_parts_kJ_per_mol": {"ωB97M-V electronic energy": 174.6, "spin–orbit shift": 0.5, "PBE0-D3(BJ) zero-point energy": -6.0, "heating to 298 K": -0.3}, "PBE0-D3(BJ)_entropy_at_298_K_J_per_mol_K": 149, "ωB97M-V_Gibbs_energy_at_1_bar_kJ_per_mol": {"298 K": 124, "500 K": 92, "700 K": 61}, "D3(BJ)_dispersion's_part_of_PBE0's_value_kJ_per_mol": 12.1}, "the_broken_bond_in_PBE0-D3(BJ)": {"ligand": "PMe3", "distances_Å": {"Ag–P": 2.322}, "bond_order": 0.49, "relaxed_force_constant_N_per_m": 137, "ligand's_intrinsic_charge_e": 0.26, "ligand's_Bader_charge_e": 0.33, "electronic_energy_to_part_the_unrelaxed_fragments_kJ_per_mol": 197, "their_relaxation_afterwards_kJ_per_mol": {"the rest": 0, "the ligand": -6}}, "ceilings_on_the_rate": {"method": "A rough ceiling, as no path was searched: the equilibrium constant, times the rate at which the two products would rejoin if every collision of hard spheres 5 Å across did so, and at most kT/h. A barrier to rejoining, a change of spin or the need to line up makes the real rate lower, perhaps by powers of ten. It's the forward rate alone, in the high-pressure limit, so a small molecule at a reactor's pressure can be far slower, and a surface far faster. The rates aren't checked against measurements, and an error of 10 kJ/mol changes one 8-fold at 300 °C. The methods share their entropies, whose error can be tenfold too, and isn't in the spread.", "200 °C": {"log10_of_the_rate_per_s": {"ωB97M-V": -0.9, "PBE0-D3(BJ)": -2.7, "r²SCAN-D4": -4.2, "ωB97M(2)": -2.6, "CCSD(T)": -2.6}, "spread_across_methods_in_powers_of_ten": 3.2, "in_ωB97M-V": {"set_by": "the products' parting", "ΔH_kJ_per_mol": 167, "log10_of_the_prefactor_of_exp(−ΔH/RT)_per_s": 17.5}}, "300 °C": {"log10_of_the_rate_per_s": {"ωB97M-V": 2.3, "PBE0-D3(BJ)": 0.8, "r²SCAN-D4": -0.3, "ωB97M(2)": 0.9, "CCSD(T)": 1.0}, "spread_across_methods_in_powers_of_ten": 2.7, "in_ωB97M-V": {"set_by": "the products' parting", "ΔH_kJ_per_mol": 166, "log10_of_the_prefactor_of_exp(−ΔH/RT)_per_s": 17.4}}, "400 °C": {"log10_of_the_rate_per_s": {"ωB97M-V": 4.6, "PBE0-D3(BJ)": 3.3, "r²SCAN-D4": 2.3, "ωB97M(2)": 3.4, "CCSD(T)": 3.4}, "spread_across_methods_in_powers_of_ten": 2.3, "in_ωB97M-V": {"set_by": "the products' parting", "ΔH_kJ_per_mol": 165, "log10_of_the_prefactor_of_exp(−ΔH/RT)_per_s": 17.4}}}, "species": [{"species": "AgCl(PMe3)", "name": "chloro(trimethylphosphine)silver", "formula": "C3H9AgClP", "spin": "singlet", "starts_relaxed": {"by the learned potential": 40, "by DFT, until clearly higher": 1}, "in_PBE0-D3(BJ)": {"bonds_to_the_centre": [{"ligand": "Cl", "count": 1, "distances_Å": {"Ag–Cl": 2.289}, "bond_order": 0.47, "relaxed_force_constant_N_per_m": 179, "ligand's_intrinsic_charge_e": -0.7}, {"ligand": "PMe3", "count": 1, "distances_Å": {"Ag–P": 2.322}, "bond_order": 0.49, "relaxed_force_constant_N_per_m": 137, "ligand's_intrinsic_charge_e": 0.26}], "angles_degrees": {"Cl–Ag–P": [180]}, "centre's_charge_e": {"intrinsic": 0.44, "Bader": 0.31}, "dipole_moment_D": 10.09, "highest_filled_level_eV": -6.78, "orbital_gap_eV": 6.11, "zero_point_energy_kJ_per_mol": 303.4, "entropy_at_298_K_J_per_mol_K": 412, "strongest_harmonic_infrared_bands_[cm⁻¹,km/mol]": [[316, 39], [964, 45], [978, 112], [1315, 27], [1459, 26]], "atoms_Å": "Ag 0.000 0.000 0.000; Cl 0.566 -2.104 0.701; C 0.743 3.050 -1.565; P -0.576 2.134 -0.712; C -1.091 3.279 0.604; C -1.960 2.210 -1.890; H 0.398 4.041 -1.869; H 1.600 3.155 -0.900; H 1.063 2.493 -2.445; H -1.346 4.258 0.194; H -1.956 2.868 1.125; H -0.282 3.389 1.326; H -2.849 1.771 -1.436; H -2.173 3.241 -2.178; H -1.713 1.630 -2.779"}}, {"species": "AgCl", "name": "silver monochloride", "formula": "AgCl", "spin": "singlet", "spins_tried": ["singlet", "triplet"], "starts_relaxed": {"by the learned potential": 14, "by DFT, until clearly higher": 2}, "in_PBE0-D3(BJ)": {"bonds_to_the_centre": [{"ligand": "Cl", "count": 1, "distances_Å": {"Ag–Cl": 2.289}, "bond_order": 0.68, "relaxed_force_constant_N_per_m": 175, "ligand's_intrinsic_charge_e": -0.62}], "centre's_charge_e": {"intrinsic": 0.62, "Bader": 0.56}, "dipole_moment_D": 5.67, "highest_filled_level_eV": -7.58, "orbital_gap_eV": 4.43, "zero_point_energy_kJ_per_mol": 2.0, "entropy_at_298_K_J_per_mol_K": 246, "strongest_harmonic_infrared_bands_[cm⁻¹,km/mol]": [[333, 19]], "atoms_Å": "Ag 0.000 0.000 0.000; Cl 0.054 0.846 2.126"}}, {"species": "PMe3", "name": "trimethylphosphine", "formula": "C3H9P", "smiles": "CP(C)C", "spin": "singlet"}], "run_times": ["search over shapes, conformers and spins, with the learned potential OrbMol-v2, 3 runs (2 to 15 atoms): 14 to 83 s each on 4 vCPUs (AMD EPYC).", "PBE0-D3(BJ) relaxations and vibrations, in our DFT code (15 atoms): 115 s on 8 vCPUs (AMD EPYC).", "single points in four functionals, with PBE0's charges and bond orders, in our DFT code (15 atoms): 87 s on 8 vCPUs (AMD EPYC).", "PBE0-D3(BJ) relaxations and vibrations, in our DFT code, 2 runs (2 to 13 atoms): 23 to 98 s each on 4 vCPUs (AMD EPYC).", "single points in four functionals, with PBE0's charges and bond orders, in our DFT code, 2 runs (2 to 13 atoms): 43 to 56 s each on 4 vCPUs (AMD EPYC).", "PBE0 single points without and with spin–orbit coupling, in our DFT code, 3 runs (2 to 15 atoms): 5 to 16 s each on 4 vCPUs (AMD EPYC).", "CCSD(T) in a triple-zeta basis, and MP2 in a quadruple-zeta one, in our DFT code, 2 runs (13 to 15 atoms): 18 to 240 s each on 16 vCPUs (AMD EPYC).", "CCSD(T) in a triple-zeta basis, and MP2 in a quadruple-zeta one, in our DFT code (2 atoms): 10 s on 4 vCPUs (AMD EPYC).", "PBE0-D3(BJ) single points of the two unrelaxed fragments, in our DFT code (2 atoms): 15 s on 4 vCPUs (AMD EPYC)."]}